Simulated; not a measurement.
{"formula": "LiClO4·H2O", "space_group": "C2/c", "property": "dielectric response", "method": {"name": "r²SCAN perturbation theory, at 0 K", "program": "dft", "known_error": "In our tests against measurements, in r²SCAN, electronic permittivities of main-group and closed-shell compounds were typically 4% too high (65 crystals), and static ones under 20 were 4% off (85, mostly measured at room temperature), but no tested crystal was molecular or hydrogen-bonded."}, "notes": ["Harmonic stretches of bonds to H lie several per cent above the real ones.", "Any group that turns in the real crystal, and would add to the static permittivity, is held here in one orientation.", "The indices and the reflectance, at normal incidence, hold well below the gap and above the vibrations, and the polarisability is by Clausius and Mossotti's relation. A single permittivity is a mean over directions, and the single index and the reflectance follow from the mean electronic permittivity. The principal indices are listed lowest first, and the birefringence is their spread.", "Tensors have x along a and y in the plane of a and b, and a Born tensor is that of the atom at its site's listed position, with a row for each direction of the field. An element's sites are numbered in the structure's order.", "The listed frequencies are harmonic, at Γ and transverse, with each degenerate set given once. Stability away from Γ wasn't calculated.", "The remaining notes are on the crystal's structure and ground state.", "The gap in r²SCAN is typically 20 to 30% too narrow, by our tests."], "structure": {"cell": {"a": 14.248, "b": 5.31, "c": 10.289, "beta": 111.57}, "sites": [["Li", "4c", 0.25, 0.25, 0], ["Li", "4e", 0, 0.5706, 0.25], ["H", "8f", 0.0985, 0.451, 0.0169], ["H", "8f", 0.1409, 0.3575, 0.4392], ["Cl", "8f", 0.1297, 0.0497, 0.2086], ["O", "8f", 0.0668, 0.1689, 0.6566], ["O", "8f", 0.0696, 0.2766, 0.163], ["O", "8f", 0.1213, 0.4674, 0.9392], ["O", "8f", 0.1707, 0.0454, 0.3605], ["O", "8f", 0.2106, 0.0504, 0.1562]], "relaxed_in": "r²SCAN", "starting_structure": "a calculated one from the Materials Project"}, "values": {"static_permittivity": 5.93, "electronic_permittivity": 2.27, "ionic_permittivity": 3.65, "refractive_index": 1.51, "principal_refractive_indices": [1.489, 1.517, 1.519], "birefringence": 0.03, "reflectance_below_the_gap": 0.041, "electronic_polarisability_Å3_per_formula_unit": 6.44, "static_permittivity_tensor": [[5.56, 0, -0.15], [0, 6.31, 0], [-0.15, 0, 5.92]], "electronic_permittivity_tensor": [[2.25, 0, -0.04], [0, 2.3, 0], [-0.04, 0, 2.28]], "born_charges_e": [{"site": "Li1", "mean": 1.19, "tensor": [[1.18, 0.15, -0.19], [0.02, 1.09, 0.05], [0.01, 0.16, 1.31]]}, {"site": "Li2", "mean": 1.21, "tensor": [[1.26, 0, -0.12], [0, 1.4, 0], [0.07, 0, 0.98]]}, {"site": "H1", "mean": 0.54, "tensor": [[0.45, 0.09, -0.04], [0.16, 0.54, -0.23], [-0.13, -0.17, 0.64]]}, {"site": "H2", "mean": 0.52, "tensor": [[0.47, -0.1, -0.05], [-0.08, 0.6, 0.16], [-0.06, 0.3, 0.5]]}, {"site": "Cl", "mean": 3.33, "tensor": [[3.29, 0.07, -0.02], [0.03, 3.38, 0.08], [-0.05, -0.1, 3.33]]}, {"site": "O1", "mean": -1.13, "tensor": [[-1.02, 0.51, -0.13], [0.54, -1.56, 0.31], [-0.14, 0.29, -0.82]]}, {"site": "O2", "mean": -1.2, "tensor": [[-1.01, 0.43, -0.06], [0.45, -1.65, 0.34], [-0.07, 0.41, -0.93]]}, {"site": "O3", "mean": -0.96, "tensor": [[-0.96, -0.08, -0.03], [-0.09, -0.93, 0.22], [-0.02, 0.23, -0.98]]}, {"site": "O4", "mean": -1.2, "tensor": [[-0.72, 0.07, 0.01], [0.09, -0.88, -0.04], [-0.01, 0.02, -1.98]]}, {"site": "O5", "mean": -1.11, "tensor": [[-1.71, -0.07, 0.46], [-0.03, -0.73, 0.03], [0.45, 0.06, -0.91]]}], "infrared_active_frequencies_cm-1": [62, 84, 92, 95, 115, 123, 127, 135, 168, 177, 187, 191, 192, 211, 221, 222, 231, 234, 241, 285, 302, 359, 415, 425, 440, 447, 456, 462, 486, 491, 606, 612, 622, 627, 631, 632, 696, 702, 715, 748, 958, 959, 1088, 1091, 1105, 1127, 1137, 1162, 1623, 1624, 3631, 3632, 3679, 3692], "permittivity_that_each_adds": [0.05, 0.01, 0.02, 0.02, 0.03, 0.0, 0.02, 0.04, 0.05, 0.12, 0.21, 0.23, 0.13, 0.4, 0.03, 0.21, 0.06, 0.2, 0.16, 0.23, 0.11, 0.23, 0.01, 0.01, 0.05, 0.24, 0.01, 0.15, 0.01, 0.06, 0.01, 0.0, 0.05, 0.0, 0.01, 0.03, 0.13, 0.0, 0.01, 0.04, 0.0, 0.0, 0.01, 0.03, 0.05, 0.06, 0.07, 0.01, 0.0, 0.0, 0.0, 0.0, 0.01, 0.01], "other_optical_frequencies_cm-1": [47, 59, 70, 75, 99, 105, 107, 118, 133, 133, 158, 168, 168, 179, 196, 219, 236, 247, 252, 272, 383, 422, 441, 444, 456, 480, 490, 605, 614, 625, 630, 635, 641, 718, 722, 755, 763, 958, 959, 1087, 1088, 1110, 1135, 1169, 1181, 1608, 1610, 3625, 3625, 3682, 3689], "highest_polar_longitudinal_frequency_cm-1": 3706}, "ground_state": {"method": "r²SCAN", "program": "dft", "energy_above_hull_meV_per_atom": 34, "magnetic_order": "none"}, "notes_on_the_results": {"notes": ["Of the 3.65 that the ions add to the mean permittivity, 0.40 comes from the vibration at 211 cm⁻¹ (kinetic energy 70% O and 17% Li). The lowest vibration that adds 0.1 or more is at 177 cm⁻¹ (64% O and 23% H), and adds 0.12. The polar vibrations' mean frequency, weighted by what each adds and taken over inverse squares, is 244 cm⁻¹. That leaves out those under 95 cm⁻¹, which together add only 0.08.", "The lowest optical vibration's kinetic energy is 82% O and 18% Cl, and the highest one's 93% H.", "The structure's symmetry forbids piezoelectricity."]}, "run_times": {"this_property": ["r²SCAN DFPT Γ-point phonons, permittivity and Born charges with their ground state (36 atoms, 30 k-points): 24 min on 16 vCPUs (AMD EPYC)."]}}